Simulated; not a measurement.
{"material": "amorphous Si₅₉Al₄₁ oxynitride with 22% N", "family": "silicate glasses and oxynitrides", "design": {"base": "Si", "second": "Al", "second_percent": 41, "third": null, "third_percent": 0, "fourth": null, "fourth_percent": 0, "nitrogen": 22}, "nominal_atomic_percent": {"Al": 15.67, "N": 13.59, "O": 48.2, "Si": 22.54}, "method": "One cell of this glass, which learned potentials quenched from the melt and DFT then relaxed. One cell's values scatter about the glass's. Springs kept the hot anions from pairing. So fast a quench leaves more disorder than a real glass has, and the composition may really crystallise or unmix. VASP then calculated the cells in r²SCAN+rVV10 at one k-point, without spin. A cell counts as relaxed if no force is over 0.15 eV/Å. A learned potential proposes how the ions follow a strain or a field, and directions in which it slides are pinned. That can leave one cell's modulus a fifth too high. The moduli are Voigt's averages, an upper bound. Neighbours are counted within 1.32 times the cation's usual distance to its three nearest anions, and their means are over the cations. The mean bond length averages each kind of bond's median. The formation energy is from the elements' crystals and molecules, whose runs had their own cutoff and k-meshes, with no correction. The electrons' responses are plain r²SCAN's. The spectrum is of independent electrons on a finer mesh, with the empty bands raised by HSE06's shift. Tauc's line is fitted where α is 30,000 to 200,000 per cm, and no gap is given where it ends well below the cells' lowest transitions. The index is at 633 nm, from ε∞ in a finite field, with that spectrum's dispersion.", "check_against_measurements": {"summary": "Against measurements on dense films and bulk glasses of oxides and oxynitrides, this method's mean error, and its root-mean-square error in a change, were: density 1% low and 5% (45 cases); Young's modulus 18% low and 21% (29 cases); index 1% high and 3% (34 cases); dielectric constant κ 3% low and 37% (76 cases); Tauc gap 13% low and 23% (31 cases, and 1 with no value). Over amorphous materials of all sorts, they were 1% high and 2% for 50 bond lengths, and 1% high and 13% for 53 coordination numbers. No formation energy or thermal conductivity was compared.", "properties": {"density": {"bar": "met", "least_change_taken_as_resolved": "12%"}, "Young's modulus": {"bar": "missed, with an error in a change of 21% (23% among films), against a bar of 11% and 64% for predicting no change", "least_change_taken_as_resolved": "26%"}, "refractive index": {"bar": "missed, with an error in a change of 4.1% among films, against a bar of 3.5% and 19% for predicting no change", "least_change_taken_as_resolved": "7%"}, "dielectric constant κ": {"bar": "missed, with an error in a change of 37% (45% among films), against a bar of 15% and 90% for predicting no change", "least_change_taken_as_resolved": "57%"}, "Tauc gap": {"bar": "missed, with an error in a change of 23%, against a bar of 9% and 39% for predicting no change", "least_change_taken_as_resolved": "26%"}, "mean bond length": {"bar": "missed, with an error in a change of 2.7% among films, against a bar of 2% and 22% for predicting no change", "least_change_taken_as_resolved": "4%"}, "mean coordination number": {"bar": "missed, with an error in a change of 13% (15% among films), against a bar of 10% and 69% for predicting no change", "least_change_taken_as_resolved": "17%"}}}, "atoms_in_the_cell": {"Al": 16, "N": 14, "O": 49, "Si": 23}, "density_g_per_cm3": 2.701, "youngs_modulus_gpa": 111.847, "mean_coordination": 4.103, "mean_bond_length_angstrom": 1.729, "formation_energy_ev_per_atom": -2.552, "static_dielectric_constant": 6.364, "refractive_index": 1.66, "tauc_gap_ev": 5.38, "bulk_modulus_gpa": 73.633, "shear_modulus_gpa": 44.852, "electronic_dielectric_constant": 2.71, "hse06_gap_between_levels_at_gamma_ev": 4.361, "failures": [], "structure_from_the_learned_potential": {"cubic_cell_side_angstrom": 10.866, "positions_angstrom": {"Al": [[8.714, 9.189, 7.63], [5.396, 7.699, 8.316], [8.961, 1.346, 4.432], [6.209, 9.901, 9.574], [9.377, 3.443, 6.908], [9.324, 9.255, 4.928], [4.423, 8.066, 5.266], [2.099, 7.125, 7.244], [7.924, 6.674, 7.111], [3.312, 3.039, 9.23], [8.071, 7.528, 10.288], [3.526, 10.359, 9.698], [4.864, 5.206, 7.191], [5.619, 10.081, 6.937], [8.233, 2.024, 10.815], [4.298, 3.009, 1.572]], "N": [[0.219, 9.2, 10.336], [0.378, 9.975, 1.761], [2.768, 2.829, 2.644], [6.71, 1.932, 1.051], [2.344, 0.07, 3.657], [7.254, 10.304, 8.105], [8.809, 1.85, 7.692], [10.257, 10.106, 7.969], [6.858, 1.943, 9.414], [3.827, 1.499, 5.101], [9.046, 3.015, 5.146], [3.349, 1.908, 7.752], [9.141, 0.005, 5.729], [4.234, 2.585, 10.692]], "O": [[1.705, 7.572, 1.159], [3.999, 7.211, 9.247], [4.284, 7.341, 1.622], [8.631, 9.119, 3.36], [4.036, 4.65, 8.714], [7.393, 1.187, 3.63], [2.717, 8.056, 4.558], [9.13, 5.46, 3.992], [0.359, 6.914, 3.521], [4.186, 9.848, 5.843], [5.114, 0.129, 10.425], [0.305, 9.268, 4.44], [1.917, 10.782, 6.374], [6.693, 10.253, 1.847], [2.572, 5.579, 2.606], [6.259, 6.169, 7.759], [3.794, 6.658, 6.633], [4.685, 9.604, 8.503], [8.639, 8.111, 6.15], [10.608, 4.369, 7.689], [1.636, 3.432, 9.39], [1.894, 0.079, 8.929], [1.823, 5.87, 8.556], [10.455, 0.891, 3.551], [5.862, 1.096, 6.887], [8.668, 8.913, 0.685], [9.118, 3.472, 0.108], [5.85, 8.332, 6.628], [5.187, 4.327, 2.268], [0.84, 7.13, 6.072], [1.798, 8.542, 8.203], [3.781, 4.421, 4.511], [6.657, 4.403, 4.449], [0.902, 4.404, 4.053], [5.238, 6.445, 3.943], [6.811, 7.661, 2.015], [5.201, 8.824, 3.798], [8.486, 6.078, 0.197], [8.575, 7.603, 8.56], [10.42, 5.048, 1.806], [10.783, 5.33, 10.155], [5.169, 3.611, 6.595], [9.253, 0.556, 0.157], [4.788, 1.286, 2.556], [0.426, 1.651, 7.238], [2.996, 5.522, 0.138], [6.449, 8.197, 9.852], [2.821, 9.72, 0.245], [8.316, 5.07, 6.457]], "Si": [[2.438, 4.249, 3.51], [7.295, 1.2, 7.992], [10.003, 10.063, 0.513], [5.236, 4.808, 3.789], [7.694, 9.015, 2.105], [5.372, 7.627, 2.777], [9.631, 4.954, 0.382], [0.664, 4.617, 8.942], [9.916, 0.669, 7.088], [5.674, 1.735, 10.578], [0.65, 10.601, 3.328], [6.472, 0.938, 2.373], [3.039, 10.819, 5.236], [8.234, 4.427, 4.878], [0.739, 9.587, 8.786], [4.54, 2.144, 6.513], [1.426, 9.091, 0.708], [1.898, 1.05, 7.54], [2.905, 6.545, 1.408], [10.63, 5.41, 3.355], [1.144, 7.778, 4.635], [3.24, 5.864, 9.474], [3.361, 1.478, 3.439]]}}, "structure_relaxed_by_dft": {"cubic_cell_side_angstrom": 10.815, "positions_angstrom": {"Al": [[8.702, 9.154, 7.598], [5.379, 7.646, 8.333], [8.907, 1.365, 4.398], [6.206, 9.853, 9.567], [9.295, 3.466, 6.861], [9.277, 9.239, 4.893], [4.43, 7.977, 5.247], [2.106, 7.089, 7.205], [7.826, 6.699, 7.053], [3.278, 2.999, 9.183], [8.051, 7.475, 10.239], [3.517, 10.293, 9.645], [4.857, 5.155, 7.183], [5.647, 9.996, 6.923], [8.194, 2.02, 10.73], [4.231, 3.019, 1.568]], "N": [[0.215, 9.147, 10.275], [0.368, 9.936, 1.745], [2.721, 2.816, 2.658], [6.696, 1.937, 1.033], [2.341, 0.044, 3.628], [7.248, 10.259, 8.099], [8.791, 1.866, 7.656], [10.239, 10.078, 7.91], [6.817, 1.971, 9.345], [3.84, 1.438, 5.069], [8.976, 3.034, 5.105], [3.36, 1.877, 7.704], [9.086, 0.036, 5.695], [4.191, 2.576, 10.653]], "O": [[1.67, 7.52, 1.15], [3.981, 7.154, 9.244], [4.25, 7.303, 1.615], [8.599, 9.109, 3.322], [4.007, 4.598, 8.677], [7.338, 1.165, 3.613], [2.707, 8.062, 4.563], [9.051, 5.487, 3.947], [0.348, 6.913, 3.501], [4.213, 9.748, 5.855], [5.089, 0.146, 10.361], [0.297, 9.25, 4.43], [1.936, 10.679, 6.335], [6.647, 10.2, 1.796], [2.543, 5.572, 2.643], [6.23, 6.106, 7.789], [3.796, 6.611, 6.603], [4.692, 9.521, 8.481], [8.622, 8.095, 6.107], [10.546, 4.368, 7.629], [1.603, 3.396, 9.331], [1.9, 0.079, 8.884], [1.818, 5.832, 8.504], [10.407, 0.918, 3.527], [5.868, 1.063, 6.84], [8.628, 8.854, 0.666], [9.122, 3.437, 0.082], [5.908, 8.234, 6.626], [5.106, 4.347, 2.26], [0.825, 7.095, 6.055], [1.831, 8.496, 8.178], [3.727, 4.395, 4.536], [6.596, 4.419, 4.415], [0.86, 4.404, 4.086], [5.154, 6.451, 3.967], [6.784, 7.603, 2.031], [5.172, 8.818, 3.781], [8.438, 6.031, 0.218], [8.535, 7.572, 8.515], [10.393, 5.008, 1.805], [10.741, 5.337, 10.102], [5.175, 3.577, 6.556], [9.181, 0.535, 0.119], [4.756, 1.303, 2.514], [0.462, 1.654, 7.144], [2.961, 5.454, 0.159], [6.432, 8.147, 9.847], [2.819, 9.666, 0.25], [8.247, 5.092, 6.411]], "Si": [[2.388, 4.23, 3.525], [7.279, 1.203, 7.95], [9.956, 10.012, 0.496], [5.161, 4.804, 3.788], [7.655, 8.969, 2.079], [5.331, 7.613, 2.765], [9.604, 4.925, 0.382], [0.65, 4.602, 8.885], [9.891, 0.691, 7.033], [5.642, 1.756, 10.521], [0.646, 10.566, 3.307], [6.431, 0.94, 2.339], [3.064, 10.688, 5.196], [8.171, 4.445, 4.837], [0.752, 9.537, 8.733], [4.551, 2.106, 6.468], [1.415, 9.043, 0.702], [1.914, 1.025, 7.473], [2.868, 6.499, 1.412], [10.565, 5.409, 3.349], [1.132, 7.765, 4.627], [3.215, 5.807, 9.447], [3.339, 1.46, 3.424]]}}, "run_times": ["melt and quench on the learned potential PET-MAD-S 1.6 (with VASP's single points, to correct its pressure), 6 runs (97 to 102 atoms): 5,448 to 7,006 s each on 4 vCPUs (AMD EPYC).", "r²SCAN+rVV10 relaxation in VASP, 6 runs (97 to 102 atoms): 291 to 420 s each on 16 vCPUs (AMD EPYC).", "r²SCAN response to a field in VASP, 4 runs (97 to 102 atoms): 725 to 1,833 s each on 16 vCPUs (AMD EPYC, Intel Xeon).", "r²SCAN+rVV10 force constants in VASP, 4 runs (97 to 102 atoms): 434 to 690 s each on 16 vCPUs (AMD EPYC).", "r²SCAN+rVV10 elastic constants in VASP, 6 runs (97 to 102 atoms): 535 to 1,086 s each on 16 vCPUs (AMD EPYC, Intel Xeon).", "HSE06 levels in VASP, 4 runs (97 to 102 atoms): 90 to 132 s each on 16 vCPUs (AMD EPYC).", "r²SCAN optical spectrum in VASP, 4 runs (97 to 102 atoms): 404 to 678 s each on 16 vCPUs (AMD EPYC)."]}